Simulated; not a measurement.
{"material": "amorphous SiO₂/largely crystalline HfO₂ with an oxide layer of 75% Na and 25% Dy", "family": "dipole layers between amorphous silica and largely crystalline hafnia", "design": {"dopant": "Na", "codopant": "Dy", "share": 25}, "added_cations_1e14_per_cm2": {"Dy": 1.81, "Na": 5.44}, "method": "Learned potentials made this structure. NEP89 quenched the two films, and PET-MAD relaxed them, and then, with every mass set to 25 u, melted the middle of the stack at 5000 K, held it at 3200 K for 4.5 ps, cooled it to 1400 K in 9 ps and then to 100 K, and relaxed it. r²SCAN in our DFT code at 500 eV (PAW, Γ point, dipole correction) then relaxed it for up to 12 steps, towards 0.12 eV/Å. Atoms tagged 0 stayed where the potentials put them, and those tagged 2 moved as one body. The undoped stacks' and crystalline oxides' values were calculated beforehand in our DFT code, with the same PAW files. A threshold shift is the vacuum step of a blank, which is the same stack with a layer of HfO₂, less this stack's. The learned potential is poor for open 4f shells, so it melted Y in place of Dy, and only the DFT relaxation tells the two apart. There Dy is trivalent, with its 4f electrons held in the core, so their levels are left out of the gap.", "check_against_measurements": "This method missed its check: for six elements, differences between mean shifts were 0.32 V off, where 0.25 was allowed and predicting no change gives 0.44. That supports a large change's direction, and not its size. The other quantities are unchecked. Measured with Dy alone, in other stacks: about −0.25 V from a 1 nm cap, of which an unknown share reached the interface (Van Elshocht et al., Journal of Vacuum Science and Technology B 27, 209, 2009). No measured shift was compared for Na.", "limits": "There is no silicon channel, gate metal or fixed charge, and the layer was put at the interface by hand. The potentials have no explicit long-range electrostatics. PET-MAD's energies favour large dipoles more than r²SCAN's do, so it probably exaggerates differences between layers. The slab's free faces can set its gap. The melt's height is fixed by an assumed volume for each oxide, which the added thickness mostly repeats.", "note": "This is one small glass. Its step scatters from glass to glass by 0.6 to 1.2 V, depending on the layer, so only the mean of many is a prediction. A state's shares are as our DFT code divides it among the atoms, and another division would give other shares.", "caution": "Some of these results are doubtful; see the notes after them.", "zero_of_the_shifts": "The blank only adds HfO₂ to HfO₂, which should shift nothing, yet its vacuum step lies 0.26 ± 0.05 V from that of the stack with no layer, for an unknown cause. So the zero of these shifts is unsure by about that much, and those from the blank were mostly more negative than the measured ones.", "threshold_shift_of_all_cells_V": {"mean": -1.34, "standard_error": 0.082, "cells": 127, "mean_from_the_stack_with_no_layer": -1.087}, "r2SCAN": {"vacuum_step_hafnia_less_silica_eV": -0.08, "slab_gap_eV": 3.922, "highest_filled_state_shares": {"Si": 0.0, "O": 0.95, "Hf": 0.05, "Dy": 0.0, "Na": 0.0}, "lowest_empty_state_shares": {"Si": 0.29, "O": 0.66, "Hf": 0.01, "Dy": 0.0, "Na": 0.04}, "threshold_shift_V": -1.895, "largest_force_left_eV_per_angstrom": 0.435, "dopants": {"Dy": {"effective_coordination_number": 4.9, "oxygen_bond_angstrom": 2.223, "share_of_its_oxygens_on_Si": 0.78, "share_of_its_oxygens_on_Hf": 0.44}, "Na": {"effective_coordination_number": 3.79, "oxygen_bond_angstrom": 2.356, "share_of_its_oxygens_on_Si": 0.91, "share_of_its_oxygens_on_Hf": 0.23}}, "Si_O_Si_bridges": 40, "oxygens_on_one_Si": 16, "O_O_bonds": 0}, "structure_from_the_learned_potentials": {"cell_angstrom": [10.5, 10.5, 29.0], "elements": "Si Si O O O Si O Si Si O O Si O O Si O O O O O O Si O O Si Si Si Si O O O Si O O O O Si O Si O O O O O Si O O O Si O O Si O Si O O Si O O O Si O Si O O O O O Si O Si O O O O Hf O Hf O Hf O O Hf O Hf Hf O O Hf O O O Hf O Hf O Hf O O O Hf O Hf O Hf Hf O Hf O O O O O O O O O O O O Hf O O O O Hf Hf O O Hf O O O Hf Hf Hf O Hf O O Hf O O O O Dy Na O Na O Na O O Na Dy Na O Na", "tags": "01101100010001111011011010111101100111011111110010010011101000001100010021211111222212222112121221111122111221211121212122121212122221222111221111111111111111", "positions_angstrom": [[5.265, 9.789, 6.494], [7.514, 5.761, 9.492], [1.639, 8.764, 14.697], [4.364, 3.748, 6.899], [8.486, 5.082, 10.631], [6.61, 3.578, 15.162], [2.082, 4.79, 7.55], [4.171, 7.804, 8.508], [0.012, 1.104, 7.221], [4.535, 9.904, 11.653], [4.382, 6.175, 8.227], [0.307, 8.926, 6.23], [2.952, 1.602, 7.704], [5.277, 3.345, 16.082], [9.926, 7.513, 11.478], [1.566, 3.061, 13.531], [9.613, 3.994, 13.822], [5.263, 8.869, 7.872], [10.436, 3.424, 11.461], [7.355, 9.456, 11.146], [6.665, 4.502, 9.02], [4.335, 8.303, 11.67], [1.815, 2.943, 9.416], [0.81, 10.486, 6.333], [1.788, 8.902, 13.117], [8.231, 9.89, 6.466], [4.232, 6.408, 16.635], [7.102, 7.966, 11.511], [5.838, 3.529, 11.223], [6.334, 2.854, 13.689], [0.596, 0.721, 8.719], [10.233, 4.43, 15.259], [6.808, 5.184, 14.844], [3.448, 6.298, 5.858], [4.139, 8.991, 5.568], [8.472, 7.302, 12.239], [3.396, 0.538, 11.78], [4.175, 4.283, 13.16], [2.056, 1.378, 9.037], [2.987, 7.9, 12.504], [9.564, 8.138, 10.017], [5.546, 7.332, 16.36], [6.749, 6.951, 10.247], [9.215, 5.382, 16.112], [10.054, 4.695, 10.595], [7.66, 2.039, 9.939], [1.498, 8.148, 5.438], [10.365, 4.466, 9.026], [0.064, 2.828, 13.017], [6.758, 9.815, 5.808], [2.825, 8.132, 7.649], [6.488, 3.055, 9.79], [8.307, 6.558, 8.319], [2.994, 7.885, 6.041], [4.05, 7.927, 10.1], [2.792, 0.679, 10.27], [5.104, 3.13, 12.607], [8.932, 0.849, 6.858], [0.427, 8.457, 12.312], [9.318, 9.075, 5.54], [3.603, 5.219, 7.119], [0.397, 2.699, 7.111], [4.455, 2.186, 7.506], [5.073, 0.924, 6.669], [4.158, 1.813, 12.359], [0.23, 6.071, 11.255], [5.297, 2.321, 8.905], [10.45, 8.149, 7.648], [1.056, 3.74, 8.219], [5.68, 7.687, 12.334], [9.045, 8.014, 8.477], [8.076, 9.159, 7.899], [2.059, 5.732, 23.502], [7.546, 2.548, 18.62], [9.054, 5.732, 23.498], [9.1, 8.807, 17.913], [3.394, 6.047, 15.351], [7.31, 6.156, 19.522], [8.995, 7.458, 19.74], [7.122, 0.761, 19.42], [9.048, 2.922, 23.558], [2.053, 0.481, 23.508], [0.305, 1.773, 23.136], [0.309, 0.52, 21.552], [9.001, 3.771, 17.753], [9.061, 9.611, 22.038], [9.059, 0.483, 23.51], [0.305, 3.246, 21.75], [3.806, 7.022, 23.134], [10.463, 3.182, 16.294], [8.736, 8.176, 15.975], [5.556, 8.172, 23.561], [7.57, 6.58, 16.143], [5.552, 0.481, 23.494], [3.619, 6.114, 19.496], [7.314, 0.514, 21.552], [2.057, 4.359, 22.031], [8.938, 4.802, 19.774], [10.262, 2.427, 18.777], [4.059, 9.984, 17.706], [5.712, 3.529, 18.136], [5.56, 9.876, 19.907], [9.052, 4.357, 22.032], [7.292, 5.768, 21.552], [0.199, 6.387, 19.505], [3.688, 0.436, 19.408], [0.235, 7.661, 17.868], [5.549, 4.362, 22.035], [2.059, 2.924, 23.559], [0.378, 5.01, 18.054], [2.056, 8.174, 23.56], [3.275, 7.326, 17.595], [1.998, 9.839, 19.928], [10.472, 10.33, 17.571], [7.311, 8.492, 21.749], [5.192, 1.834, 19.088], [5.552, 5.73, 23.513], [8.987, 10.226, 19.786], [3.794, 0.512, 21.547], [5.392, 7.236, 19.472], [5.557, 9.603, 22.031], [5.549, 2.922, 23.559], [2.002, 7.069, 19.93], [3.807, 8.488, 21.741], [7.148, 10.058, 17.832], [3.801, 1.772, 23.128], [1.554, 3.34, 18.222], [3.803, 3.236, 21.733], [7.221, 5.04, 17.74], [7.306, 7.021, 23.136], [0.309, 8.492, 21.739], [0.311, 5.769, 21.547], [7.299, 3.242, 21.74], [0.399, 0.563, 19.367], [0.309, 7.026, 23.13], [2.058, 9.61, 22.033], [3.811, 5.765, 21.55], [5.566, 8.713, 18.076], [2.668, 2.724, 16.773], [7.388, 7.533, 17.974], [7.302, 1.775, 23.13], [9.061, 8.172, 23.562], [2.382, 4.432, 19.763], [5.644, 4.624, 19.892], [4.374, 5.146, 17.69], [1.412, 7.155, 16.131], [9.254, 1.206, 15.358], [7.848, 2.98, 16.016], [2.331, 5.408, 12.392], [2.16, 1.71, 19.251], [8.732, 0.749, 11.438], [9.897, 1.419, 13.193], [2.231, 10.431, 12.734], [2.185, 0.252, 16.26], [2.992, 3.868, 14.978], [7.672, 4.902, 12.761], [1.072, 5.294, 15.029], [6.488, 0.081, 9.526]]}, "structure_after_r2SCAN": {"cell_angstrom": [10.5, 10.5, 29.0], "elements": "Si Si O O O Si O Si Si O O Si O O Si O O O O O O Si O O Si Si Si Si O O O Si O O O O Si O Si O O O O O Si O O O Si O O Si O Si O O Si O O O Si O Si O O O O O Si O Si O O O O Hf O Hf O Hf O O Hf O Hf Hf O O Hf O O O Hf O Hf O Hf O O O Hf O Hf O Hf Hf O Hf O O O O O O O O O O O O Hf O O O O Hf Hf O O Hf O O O Hf Hf Hf O Hf O O Hf O O O O Dy Na O Na O Na O O Na Dy Na O Na", "tags": "01101100010001111011011010111101100111011111110010010011101000001100010021211111222212222112121221111122111221211121212122121212122221222111221111111111111111", "positions_angstrom": [[5.265, 9.789, 6.494], [7.506, 5.761, 9.488], [1.243, 9.076, 14.595], [4.364, 3.748, 6.899], [8.469, 5.09, 10.63], [5.986, 4.041, 15.002], [2.082, 4.79, 7.55], [4.171, 7.804, 8.508], [0.012, 1.104, 7.221], [4.465, 10.049, 11.796], [4.382, 6.175, 8.227], [0.307, 8.926, 6.23], [2.952, 1.602, 7.704], [4.623, 3.76, 15.845], [9.814, 7.543, 11.453], [1.108, 3.005, 14.002], [9.218, 4.209, 13.736], [5.263, 8.869, 7.872], [10.445, 3.49, 11.585], [7.192, 9.467, 11.041], [6.665, 4.502, 9.02], [4.25, 8.455, 11.678], [1.812, 2.936, 9.419], [0.81, 10.486, 6.333], [1.593, 9.099, 13.05], [8.231, 9.89, 6.466], [3.351, 7.055, 16.237], [6.982, 7.988, 11.457], [5.346, 3.861, 11.096], [5.86, 3.231, 13.556], [0.596, 0.721, 8.719], [9.583, 4.846, 15.191], [6.102, 5.628, 14.606], [3.448, 6.298, 5.858], [4.139, 8.991, 5.568], [8.356, 7.361, 12.206], [3.276, 0.636, 11.743], [3.564, 4.467, 13.02], [2.056, 1.378, 9.037], [2.847, 8.146, 12.466], [9.497, 8.184, 10.006], [4.652, 8.026, 16.042], [6.675, 6.907, 10.247], [8.5, 5.934, 15.783], [10.04, 4.696, 10.625], [7.385, 2.212, 10.39], [1.498, 8.148, 5.438], [10.365, 4.466, 9.026], [-0.276, 2.95, 13.176], [6.758, 9.815, 5.808], [2.825, 8.132, 7.649], [6.266, 3.188, 9.919], [8.307, 6.558, 8.319], [2.994, 7.885, 6.041], [4.037, 8.049, 10.094], [2.818, 0.606, 10.188], [4.619, 3.428, 12.487], [8.932, 0.849, 6.858], [0.296, 8.527, 12.243], [9.318, 9.075, 5.54], [3.603, 5.219, 7.119], [0.397, 2.699, 7.111], [4.455, 2.186, 7.506], [5.073, 0.924, 6.669], [3.867, 2.005, 12.247], [0.154, 6.127, 11.238], [5.297, 2.321, 8.905], [10.45, 8.149, 7.648], [1.056, 3.74, 8.219], [5.57, 7.757, 12.312], [9.045, 8.014, 8.477], [8.076, 9.159, 7.899], [1.045, 6.372, 23.27], [6.482, 3.163, 18.38], [8.04, 6.372, 23.266], [8.1, 9.401, 17.733], [2.781, 6.536, 14.863], [6.31, 6.749, 19.268], [7.981, 8.06, 19.52], [6.102, 1.38, 19.198], [8.034, 3.563, 23.326], [1.039, 1.122, 23.276], [-0.709, 2.414, 22.904], [-0.705, 1.16, 21.32], [8.078, 4.328, 17.659], [8.047, 10.251, 21.806], [8.045, 1.124, 23.278], [-0.709, 3.887, 21.518], [2.792, 7.662, 22.902], [9.805, 3.702, 16.346], [7.892, 8.673, 15.772], [4.542, 8.812, 23.329], [6.713, 7.084, 15.915], [4.538, 1.122, 23.262], [2.686, 6.72, 19.212], [6.3, 1.155, 21.32], [1.043, 5.0, 21.798], [7.914, 5.399, 19.586], [9.258, 3.049, 18.743], [3.082, 10.555, 17.433], [4.585, 4.079, 17.914], [4.566, 10.467, 19.654], [8.038, 4.998, 21.8], [6.278, 6.408, 21.32], [-0.756, 7.056, 19.319], [2.676, 0.978, 19.153], [-0.71, 8.342, 17.715], [4.535, 5.002, 21.802], [1.045, 3.564, 23.327], [-0.579, 5.652, 17.926], [1.042, 8.814, 23.328], [2.223, 7.806, 17.174], [0.982, 10.433, 19.7], [9.363, 10.99, 17.345], [6.297, 9.133, 21.517], [4.181, 2.398, 18.939], [4.538, 6.37, 23.28], [7.968, 10.808, 19.587], [2.78, 1.153, 21.315], [4.394, 7.877, 19.19], [4.543, 10.244, 21.799], [4.535, 3.562, 23.327], [1.086, 7.687, 19.653], [2.793, 9.129, 21.509], [6.183, 10.678, 17.59], [2.787, 2.413, 22.896], [0.642, 3.957, 18.072], [2.789, 3.876, 21.501], [6.35, 5.631, 17.474], [6.292, 7.662, 22.904], [-0.705, 9.133, 21.507], [-0.703, 6.41, 21.315], [6.285, 3.882, 21.507], [-0.625, 1.161, 19.148], [-0.705, 7.666, 22.898], [1.044, 10.25, 21.8], [2.797, 6.406, 21.318], [4.639, 9.345, 17.793], [2.306, 3.62, 17.061], [6.419, 8.116, 17.712], [6.288, 2.416, 22.898], [8.047, 8.812, 23.33], [1.417, 5.052, 19.569], [4.611, 5.256, 19.632], [3.616, 5.864, 17.339], [0.352, 7.633, 15.995], [8.537, 1.638, 15.452], [7.246, 3.518, 15.851], [2.104, 6.066, 12.599], [1.146, 2.257, 18.968], [8.101, 0.793, 11.912], [9.454, 1.592, 13.357], [2.022, 10.616, 12.63], [1.469, 0.773, 15.517], [2.502, 4.336, 14.996], [7.338, 5.022, 12.661], [0.47, 5.652, 15.009], [6.631, 0.267, 9.435]]}, "notes_on_the_results": {"known_limit": "Where our DFT code holds a lanthanide's 4f shell in the core, it uses pslibrary's PAW files with an added f projector. That projector was set by agreement with VASP, so a repeat in VASP isn't wholly independent. "}, "run_times": ["melt and quench of 2 cells with the learned potential PET-MAD, 64 runs (158 atoms): 2,603 to 5,170 s each on 4 vCPUs (AMD EPYC, Intel Xeon).", "r²SCAN relaxation in our DFT code, 127 runs (158 atoms): 119 to 779 s each on 16 vCPUs (AMD EPYC, Intel Xeon).", "HSE06 single point in our DFT code, 4 runs (158 atoms): 431 to 1,361 s each on 16 vCPUs (AMD EPYC, Intel Xeon)."]}